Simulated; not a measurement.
{"series": "A metal's adatom takes a ligand from the terrace and desorbs (the metal and its face: Ru on Ru(0001); the element that it takes: Cl; the atoms of that element that it already has: 0; its other ligands, which are O atoms: 3)", "what_changes": "the atoms of that element on the cell's terrace", "about": "These values are gathered from the members' own records, and the series may have further members that aren't given here. A pair of members is compared in the methods that have both. The methods disagree on it if two put it in opposite orders, each by more than any stated margin, and it's otherwise too close to tell if one is within that margin. Signs are counted likewise. A percentage is null where the mean size is within the margin. Agreement between methods doesn't show that they're right.", "quantities": [{"quantity": "the barrier to the ligand's uptake, from the lowest earlier minimum, in eV"}, {"quantity": "the reaction energy of the ligand's uptake, to the lowest adsorbed product found, in eV", "methods_and_checks": ["Plane-wave PAW DFT on slabs in the DFT code, with no zero-point terms. A learned potential proposed the structures, r²SCAN+rVV10 converged them, and any other method is a single point on those. This sort of step hasn't been checked against measurements. In a related check of 14 measured bonds of H, O, Cl and I atoms to metals, r²SCAN+rVV10 overbound by a mean 12% (28% in the four with a halogen), where RPBE erred by 5%. RPBE has no dispersion term, so can put a state that dispersion binds, as it does a large adsorbed molecule, far too high. The methods' agreement is therefore also counted without it."], "agreement": {"margin": 0.03, "all methods but RPBE": {"on_each_pair's_order": {"agree": 2, "disagree": 0, "too_close_to_tell": 1}}, "all methods": {"on_each_pair's_order": {"agree": 2, "disagree": 0, "too_close_to_tell": 1}}, "rev-vdW-DF2 against r²SCAN+rVV10": {"on_each_pair's_order": {"agree": 2, "disagree": 0, "too_close_to_tell": 1}, "mean_difference": -0.0367, "mean_absolute_difference_as_percent_of_the_mean_size": 6.4}, "RPBE against r²SCAN+rVV10": {"on_each_pair's_order": {"agree": 2, "disagree": 0, "too_close_to_tell": 1}, "mean_difference": -0.02, "mean_absolute_difference_as_percent_of_the_mean_size": 33.9}}}, {"quantity": "the desorption energy of the lowest adsorbed product found, in eV", "methods_and_checks": ["Plane-wave PAW DFT on slabs in the DFT code, with no zero-point terms. A learned potential proposed the structures, r²SCAN+rVV10 converged them, and any other method is a single point on those. This sort of step hasn't been checked against measurements. In a related check of 14 measured bonds of H, O, Cl and I atoms to metals, r²SCAN+rVV10 overbound by a mean 12% (28% in the four with a halogen), where RPBE erred by 5%. RPBE has no dispersion term, so can put a state that dispersion binds, as it does a large adsorbed molecule, far too high. The methods' agreement is therefore also counted without it."], "agreement": {"margin": 0.03, "all methods but RPBE": {"on_each_pair's_order": {"agree": 3, "disagree": 0}}, "all methods": {"on_each_pair's_order": {"agree": 3, "disagree": 0}}, "rev-vdW-DF2 against r²SCAN+rVV10": {"on_each_pair's_order": {"agree": 3, "disagree": 0}, "mean_difference": -0.607, "mean_absolute_difference_as_percent_of_the_mean_size": 10.5}, "RPBE against r²SCAN+rVV10": {"on_each_pair's_order": {"agree": 3, "disagree": 0}, "mean_difference": -2.6, "mean_absolute_difference_as_percent_of_the_mean_size": 45.2}}}, {"quantity": "the reaction energy, to the product in the gas, in eV", "methods_and_checks": ["Plane-wave PAW DFT on slabs in the DFT code, with no zero-point terms. A learned potential proposed the structures, r²SCAN+rVV10 converged them, and any other method is a single point on those. This sort of step hasn't been checked against measurements. In a related check of 14 measured bonds of H, O, Cl and I atoms to metals, r²SCAN+rVV10 overbound by a mean 12% (28% in the four with a halogen), where RPBE erred by 5%. RPBE has no dispersion term, so can put a state that dispersion binds, as it does a large adsorbed molecule, far too high. The methods' agreement is therefore also counted without it."], "agreement": {"margin": 0.03, "all methods but RPBE": {"on_each_pair's_order": {"agree": 3, "disagree": 0}}, "all methods": {"on_each_pair's_order": {"agree": 3, "disagree": 0}}, "rev-vdW-DF2 against r²SCAN+rVV10": {"on_each_pair's_order": {"agree": 3, "disagree": 0}, "mean_difference": -0.647, "mean_absolute_difference_as_percent_of_the_mean_size": 10.2}, "RPBE against r²SCAN+rVV10": {"on_each_pair's_order": {"agree": 3, "disagree": 0}, "mean_difference": -2.63, "mean_absolute_difference_as_percent_of_the_mean_size": 41.5}}}]}